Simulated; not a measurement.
{"formula": "BeH2", "space_group": "Ibam", "property": "relaxed structure and ground state", "method": {"name": "r²SCAN", "program": "dft", "in_general": "The crystal is relaxed with density functional theory in a plane-wave PAW code, using r²SCAN, a meta-GGA functional, with spin. DFT starts from a learned potential's guess (PET-MAD or PET-OMat) where that lies near the starting structure, and from the starting structure too where the guess goes far. A few collinear magnetic orders are tried wherever a moment survives, and the relaxation keeps the starting symmetry unless such an order lowers it. All this is at 0 K, for perfectly ordered crystals, without zero-point energy, spin–orbit coupling, a Hubbard U or long-range dispersion forces."}, "values": {"volume_Å3_per_atom": 7.79, "density_g_per_cm3": 0.78, "formation_energy_eV_per_atom": -0.09, "cohesive_energy_eV_per_atom": 2.91, "band_gap_eV": 6.0, "least_direct_gap_eV": 6.0, "magnetic_order": "none"}, "structure": {"cell": {"a": 4.102, "b": 8.953, "c": 7.635}, "sites": [["Be", "4a", 0, 0, 0.25], ["Be", "8j", 0.1225, 0.1681, 0], ["H", "8j", 0.2228, 0.8109, 0], ["H", "16k", 0.2252, 0.0883, 0.1518]], "relaxed_in": "r²SCAN", "starting_structure": "a measured one from the Crystallography Open Database", "before_relaxation": {"space_group": "Ibam", "cell": {"a": 4.16, "b": 9.082, "c": 7.707}, "sites": [["Be", "4a", 0, 0, 0.25], ["Be", "8j", 0.1253, 0.1699, 0], ["H", "8j", 0.2177, 0.8055, 0], ["H", "16k", 0.1949, 0.0895, 0.1515]]}}, "measured": ["Measured at an unlisted temperature: a = 4.160 Å, b = 9.082 Å and c = 7.707 Å (Smith et al., Solid State Communications 67, 491, 1988; COD 1540992). The relaxed volume is 3.7% smaller. In the measured cell, the relaxed fractional coordinates put every atom but H within 0.02 Å of its measured place, and every H within 0.13 Å. A measured place of H is often rough, above all where it was found with X-rays, which hardly see H and put it too near the atom that it is bonded to."], "notes_on_the_results": {"notes": ["Relaxed BeH₂: space group Ibam, 18 atoms in the primitive cell, 7.79 Å³ per atom, 0.78 g/cm³", "Neighbours: Be1 has 4 H at 1.43 Å [BeH₄ tetrahedron, angles 99 to 117°]. Be2 has 4 H at 1.43 Å [BeH₄ tetrahedron]. H1 has 2 Be at 1.43 Å (124° apart). H2 has 2 Be at 1.43 Å (121° apart). The shortest Be–Be distance is 2.48 Å.", "Formation energy: −0.090 eV per atom, from hcp Be (space group P6_3/mmc) and H₂ molecules.", "Cohesive energy: 2.91 eV per atom, from free atoms. The elements' own are Be 3.80, H 2.34.", "Magnetism: no moments survive from a start with parallel spins.", "Band gap (r²SCAN): 6.00 eV, direct, at the zone-boundary point k = (0, 1, 0). Here k is in the reciprocal axes of the conventional cell."]}, "run_times": {"this_calculation": ["r²SCAN single point, 2 runs (18 atoms): 10 s (81 k-points, spin-polarised) and 11 s (288 k-points) on 4 vCPUs (Intel Xeon).", "r²SCAN relaxation (18 atoms, 81 k-points, 6 steps): 8 s on 4 vCPUs (Intel Xeon).", "r²SCAN single point with band energies, 3 runs (18 atoms, 81 k-points): from 3 s (bands at 11 k-points) to 6 s (bands at 76 k-points) on 4 vCPUs (AMD EPYC), summing to 13 s.", "Together these used 2.8 vCPU-minutes."]}}